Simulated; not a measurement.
{"formula": "La5Mg", "space_group": "R32", "property": "Bader charges", "method": {"name": "r²SCAN, with Bader's analysis of the density", "program": "our DFT code", "known_error": "In our tests on over 100 crystals, our DFT code's and VASP's mean charges of an element differed by 0.01 e in the median, and by about 0.3 e at most, in perchlorates, where our DFT code's match a calculation with all the electrons."}, "notes": ["Sites are numbered by element in the order of the structure's list, and are given only where an element's atoms differ by 0.05 e or more.", "A Bader charge is not an oxidation state: in a salt it's usually smaller, and in an alloy it also counts how the atoms share the space.", "Our own script averages the atoms' charges, and gives any maximum of the density on a bond between two like atoms of a non-metal or metalloid to those atoms.", "Electrons between the atoms, as in an electride, count as an atom's unless the density has a maximum there."], "structure": {"cell": {"a": 6.457, "c": 17.36}, "sites": [["La", "6c", 0, 0, 0.1502], ["La", "9d", 0.6173, 0, 0], ["Mg", "3b", 0, 0, 0.5]], "relaxed_in": "r²SCAN", "starting_structure": "a calculated one from the Alexandria database"}, "values": {"mean_charges_e": {"La": 0.08, "Mg": -0.42}, "charges_of_unlike_sites_e": {"La1": 0.3, "La2": -0.06}, "mean_basin_volumes_Å3": {"La": 36.1, "Mg": 28.5}}, "ground_state": {"method": "r²SCAN", "program": "our DFT code", "energy_above_hull_meV_per_atom": 19, "magnetic_order": "none"}, "run_times": {"this_property": ["Our DFT code, r²SCAN single point with Bader charges (6 atoms, 448 k-points): 24 s on 4 vCPUs (AMD EPYC)."]}}